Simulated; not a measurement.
{"formula": "ZrP2O6F2", "space_group": "P-3m1", "property": "Seebeck coefficient against doping and temperature", "of": {"carriers": "electrons"}, "method": {"name": "Boltzmann equation at a constant relaxation time, on HSE06's bands with spin–orbit coupling, as our own script fitted them to its levels and r²SCAN's", "program": "The DFT code and BoltzTraP2 26.3.1", "known_error": "In our only tests with gaps over 1 eV in r²SCAN, on three oxides and TiCoSb, whose gaps reach 2.2 eV, it fell short of all 14 measured coefficients, typically by a third."}, "notes": ["BoltzTraP2 interpolated the bands from 54 k-points that symmetry leaves distinct, and misses further points near the edges by about 1 meV.", "Each mass is that of one parabolic band with as many electrons and the same conductivity or Seebeck coefficient.", "While one sign of carrier conducts, the coefficient depends on how the relaxation time changes with energy, and not on its length. The second set of values has scattering in proportion to the density of states, which in doped crystals missed measurements by more, nearly always falling short, and sometimes had the wrong sign.", "The highest power factor is sought among the dopings of 10¹⁷ to 10²¹ per cm³ that give the coefficient the carriers' own sign, and leave the Fermi level within 0.5 eV of the gap.", "Doping only moves the Fermi level in the static crystal's bands, which is crude at 10²¹ per cm³. Phonon drag and polarons are left out, and whether the crystal can be so doped or so heated isn't calculated.", "The remaining notes are on the crystal's structure and ground state.", "The gap in r²SCAN+rVV10 is typically 20 to 30% too narrow, by our tests."], "caution": "Some of these results are doubtful; see the notes after them.", "structure": {"cell": {"a": 5.464, "c": 5.695}, "sites": [["Zr", "1a", 0, 0, 0], ["P", "2d", "1/3", "2/3", 0.2771], ["O", "6i", 0.1796, 0.8204, 0.2067], ["F", "2d", "1/3", "2/3", 0.549]], "relaxed_in": "r²SCAN+rVV10", "starting_structure": "a calculated one, made by putting other elements into a structure from the Materials Project or the Crystallography Open Database and relaxing it with the learned potential PET-OMat"}, "values": {"net_doping_per_cm3": [1e+18, 1e+19, 1e+20, 1e+21], "seebeck_coefficient_microvolt_per_K": {"300 K": [-564, -367, -183, -40], "600 K": [-649, -451, -256, -83], "900 K": [-701, -503, -306, -131]}, "seebeck_coefficient_with_scattering_by_density_of_states_microvolt_per_K": {"300 K": [-501, -306, -135, -27], "600 K": [-604, -406, -216, -48], "900 K": [-652, -454, -259, -74]}, "seebeck_coefficient_by_axis_microvolt_per_K": {"a": {"300 K": [-566, -369, -185, -40], "600 K": [-651, -453, -258, -84], "900 K": [-702, -504, -308, -132]}, "c": {"300 K": [-518, -320, -129, 3], "600 K": [-582, -384, -187, -17], "900 K": [-624, -426, -229, -48]}}, "conductivity_over_relaxation_time_1e18_per_ohm_m_s": {"300 K": [0.024, 0.24, 2.3, 20], "600 K": [0.022, 0.22, 2.1, 18], "900 K": [0.019, 0.19, 1.9, 16]}, "conductivity_over_relaxation_time_by_axis_1e18_per_ohm_m_s": {"a": {"300 K": [0.035, 0.35, 3.4, 29], "600 K": [0.032, 0.32, 3.1, 27], "900 K": [0.028, 0.28, 2.8, 24]}, "c": {"300 K": [0.0028, 0.027, 0.22, 0.53], "600 K": [0.0016, 0.016, 0.14, 0.5], "900 K": [0.00099, 0.0098, 0.09, 0.42]}}, "fermi_level_above_the_conduction_band_bottom_eV": {"300 K": [-0.1, -0.04, 0.03, 0.2], "600 K": [-0.27, -0.15, -0.02, 0.18], "900 K": [-0.45, -0.27, -0.09, 0.15]}, "conductivity_mass_in_electron_masses": {"300 K": [1.2, 1.2, 1.2, 1.4], "600 K": [1.3, 1.3, 1.3, 1.6], "900 K": [1.5, 1.5, 1.5, 1.8]}, "seebeck_mass_in_electron_masses": {"300 K": [1.7, 1.7, 1.8, 1.3], "600 K": [1.7, 1.7, 1.7, 1.5], "900 K": [1.7, 1.7, 1.7, 1.7]}, "highest_power_factor_over_relaxation_time_1e10_W_per_m_K2_s": {"300 K": 8.3, "600 K": 17, "900 K": 28}, "doping_at_that_power_factor_per_cm3": {"300 K": 2e+20, "600 K": 3e+20, "900 K": 7e+20}, "seebeck_coefficient_at_that_power_factor_microvolt_per_K": {"300 K": -140, "600 K": -164, "900 K": -158}, "gap_of_these_bands_eV": 6.0}, "ground_state": {"method": "r²SCAN+rVV10", "program": "dft", "energy_above_hull_meV_per_atom": 0, "magnetic_order": "none"}, "notes_on_the_results": {"notes": ["The bands are r²SCAN's, corrected by a fit to HSE06's own levels at 46 k-points. Near the edges the fit misses a point that is left out of it by about 1 meV, on average.", "The bands have a gap of 6.00 eV, against a gap of 4.81 eV in r²SCAN with spin–orbit coupling.", "Within 0.3 eV of their bottom, the conduction bands have minima at Γ (one valley).", "The values without an axis are for grains of all orientations side by side. It can conduct under 5% as well along c as it does at best, so the coefficient there is of little use.", "The remaining notes are on the crystal's structure and ground state.", "The crystal's relaxation moved far from the starting structure."]}, "run_times": {"this_property": ["r²SCAN single point, 2 runs (11 atoms): 6 s (72 k-points) and 8 s (336 k-points) on 4 vCPUs (AMD EPYC).", "r²SCAN single point with band energies, 2 runs (11 atoms, 72 k-points): 6 s (bands at 3 k-points) and 7 s (bands at 74 k-points) on 4 vCPUs (AMD EPYC).", "r²SCAN+SOC single point with band energies, 3 runs (11 atoms, 72 k-points): from 8 s (bands at 12 k-points) to 16 s (bands at 42 k-points) on 16 vCPUs (Intel Xeon), summing to 35 s.", "Gaussian-process model of a hybrid's correction to the bands, 3 runs: 1 s each on 4 vCPUs (AMD EPYC), summing to 3 s.", "HSE06+SOC single point with band energies, 2 runs (11 atoms, 48 k-points, light settings): 1.7 min (bands at 15 k-points) and 2.4 min (bands at 19 k-points) on 16 vCPUs (Intel Xeon).", "BoltzTraP2, band interpolation and Boltzmann transport (11 atoms, 9 bands, 54 irreducible k-points): 6 s on 4 vCPUs (AMD EPYC).", "BoltzTraP2, band interpolation and search for valleys (11 atoms, 9 bands, 54 irreducible k-points): 2 s on 4 vCPUs (AMD EPYC).", "Together these used 76 vCPU-minutes."]}}